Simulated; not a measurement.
{"formula": "C4O2SCl4", "space_group": "C2/c", "property": "effective masses", "method": {"name": "r²SCAN+rVV10 without spin–orbit coupling or phonons, as the bare bands' conductivity masses, averaged over each edge's carriers at 300 K", "program": "The DFT code and BoltzTraP2 26.3.1"}, "notes": ["A carrier's mass is the harmonic mean over directions.", "The distance to the next band is the least at one k-point, among the states within 0.1 eV of the edge.", "A density-of-states mass gives the effective density of states at 300 K, and can lie under the conductivity mass where a band isn't parabolic.", "Coordinates of k are in the reciprocal axes of the conventional cell.", "The remaining notes are on the crystal's structure and ground state.", "In a crystal of molecules, the gap in r²SCAN+rVV10 was typically 35 to 45% narrower than by G₀W₀ in our tests."], "structure": {"cell": {"a": 18.113, "b": 7.782, "c": 11.605, "beta": 92.98}, "sites": [["C", "8f", 0.0972, 0.2269, 0.0377], ["C", "8f", 0.099, 0.0545, 0.0401], ["C", "8f", 0.1417, 0.0239, 0.4487], ["C", "8f", 0.1693, 0.0901, 0.8755], ["O", "8f", 0.0865, 0.368, 0.8318], ["O", "8f", 0.2055, 0.4054, 0.9433], ["S", "8f", 0.1418, 0.3011, 0.9135], ["Cl", "8f", 0.0522, 0.3676, 0.1179], ["Cl", "8f", 0.0542, 0.0698, 0.6338], ["Cl", "8f", 0.1561, 0.2379, 0.4439], ["Cl", "8f", 0.2282, 0.0602, 0.7703]], "relaxed_in": "r²SCAN+rVV10", "starting_structure": "a measured one from the Crystallography Open Database"}, "values": {"electron_mass_mₑ": 5.4, "electron_masses_by_direction_mₑ": {"at 6° from c": 3.2, "along b": 7.5, "at 6° from the normal to the bc plane": 9.3}, "electron_density_of_states_mass_mₑ": 4.7, "effective_density_of_conduction_states_at_300_K_per_cm3": 2.6e+20, "conduction_bottom_at": "Γ", "distance_to_the_next_conduction_band_eV": 0.0, "hole_mass_mₑ": 5.6, "hole_masses_by_direction_mₑ": {"along c": 2.6, "along b": 7.7, "normal to the bc plane": 47}, "hole_density_of_states_mass_mₑ": 6.4, "effective_density_of_valence_states_at_300_K_per_cm3": 4e+20, "valence_top_at": "zone-boundary point k = (0.5, 0.5, 0)", "distance_to_the_next_valence_band_eV": 0.02}, "ground_state": {"method": "r²SCAN+rVV10", "program": "dft", "energy_above_hull_meV_per_atom": 307, "magnetic_order": "none"}, "notes_on_the_results": {"on_the_method": {"known_error": "We have no test on crystals of molecules or on bands as narrow as its electrons' and holes', whose masses depend strongly on the functional, and whose real carriers often hop as small polarons."}}, "run_times": {"this_property": ["r²SCAN+rVV10 single point with band energies, 6 runs (44 atoms, 15 k-points): from 11 s (bands at 5 k-points) to 2.5 min (bands at 237 k-points) on 16 vCPUs, summing to 7.3 min.", "BoltzTraP2, band interpolation and Boltzmann transport (44 atoms, 8 bands, 406 irreducible k-points): 8 s on 4 vCPUs (Intel Xeon).", "Together these used 2.0 vCPU-hours."]}}